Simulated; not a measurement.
{"formula": "AgCuIn2S4", "space_group": "I-4", "property": "relaxed structure and formation energy", "method": {"name": "r²SCAN", "program": "dft", "known_error": "On compounds other than oxides and halides in our tests, it missed measured formation enthalpies by 0.06 eV per atom and volumes by 1.6% on average. Its competing phases and elements may have used any of our builds. Put on one zero, their energies agreed within 0.13 meV per atom in nine of ten, but about one magnetic run in fifty ended in another state."}, "notes": ["A learned potential took the relaxation's first steps, and DFT finished it. No distortion of lower symmetry was looked for, except any that an order of spins or orbitals brings, so the crystal may be unstable against one.", "The hull is built from a list of measured and predicted phases of these elements, in the same method. Most of those were relaxed by a learned potential and then loosely by DFT, which in a few left the potential's cell as it was.", "In our tests the cohesive energies of 22 transition metals missed by 0.4 eV per atom on average, and a compound carries its elements' errors in proportion.", "A label such as In1 counts that element's sites, in the structure's order.", "The formation energy is relative to fcc Ag, fcc Cu, tetragonal In and orthorhombic S₈.", "Our list of phases has no other structure of this formula, so none was compared.", "The relaxed crystal is itself among the listed phases, one from the Materials Project.", "r²SCAN puts Cu's and Ag's filled d levels too high, so such a compound's gap is typically 0.6 to 1.1 eV too narrow, and can close."], "caution": "Some of these results are doubtful; see the notes after them.", "values": {"formation_energy_eV_per_atom": -0.602, "energy_above_hull_meV_per_atom": 6, "cohesive_energy_eV_per_atom": 3.52, "band_gap_eV": 0.44, "gap_is_direct": true, "least_direct_gap_eV": 0.44, "density_g_per_cm3": 4.81, "volume_Å3_per_atom": 22.84, "magnetic_order": "none", "dimensions_of_bonding": 3, "is_polar": false, "nearest_neighbours_Å": {"Cu–S": 2.32, "In–S": 2.48, "Ag–S": 2.54}, "neighbours": {"Ag": "4 S at 2.54 Å [AgS₄ tetrahedron]", "Cu": "4 S at 2.32 Å [CuS₄ tetrahedron]", "In1": "4 S at 2.48 Å [InS₄ tetrahedron, angles 105 to 112°]", "In2": "4 S at 2.50 Å [InS₄ tetrahedron, angles 106 to 116°]", "S": "1 Cu at 2.32 Å, 2 In at 2.48 and 2.50 Å and 1 Ag at 2.54 Å"}, "lowest_mixture_of_other_formulas": [{"formula": "AgInS2", "space_group": "I-42d", "share_of_atoms": 0.5, "formation_energy_eV_per_atom": -0.576, "structure_is_from": "the Materials Project"}, {"formula": "CuInS2", "space_group": "I-42d", "share_of_atoms": 0.5, "formation_energy_eV_per_atom": -0.64, "structure_is_from": "the Materials Project"}], "energy_above_that_mixture_meV_per_atom": 6}, "structure": {"cell": {"a": 5.671, "c": 11.362}, "sites": [["Ag", "2a", 0, 0, 0], ["Cu", "2c", 0, 0.5, 0.25], ["In", "2b", 0, 0, 0.5], ["In", "2d", 0, 0.5, 0.75], ["S", "8g", 0.2318, 0.2588, 0.3668]], "relaxed_in": "r²SCAN", "before_relaxation": {"source": "a calculated one from the Materials Project", "space_group": "I-4", "cell": {"a": 5.74, "c": 11.407}, "sites": [["Ag", "2a", 0, 0, 0], ["Cu", "2c", 0, 0.5, 0.25], ["In", "2b", 0, 0, 0.5], ["In", "2d", 0, 0.5, 0.75], ["S", "8g", 0.2321, 0.2599, 0.3669]]}}, "notes_on_the_results": {"notes": ["With a gap as narrow as this crystal's, r²SCAN can put the wrong valley lowest, as it does in Ge.", "Through its 4 S, Ag shares corners with 4 Cu and 8 In. Through its 4 S, Cu shares corners with 4 Ag and 8 In. Through its 4 S, each In shares corners with 4 Ag, 4 Cu and 4 In (In–S–In 107°).", "No moments survive from a start with parallel spins.", "The band gap is direct, at Γ."]}, "run_times": {"relaxation_and_ground_state": ["The learned potential PET-MAD, first guess at the structure, which DFT may not use (8 atoms): 11 s on 4 vCPUs (AMD EPYC).", "r²SCAN single point, 3 runs (8 atoms): from 14 s (4×4×4 k-mesh, spin-polarised) to 17 s (256 k-points) on 4 vCPUs (AMD EPYC), summing to 46 s.", "r²SCAN relaxation (8 atoms, 5×5×5 k-mesh, 3 steps): 13 s on 4 vCPUs (AMD EPYC).", "r²SCAN single point with band energies, 2 runs (8 atoms, 128 k-points): 9 s (bands at 3 k-points) and 23 s (bands at 97 k-points) on 4 vCPUs (AMD EPYC).", "Together these used 6.8 vCPU-minutes."]}}